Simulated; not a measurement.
{"formula": "Ag2BeSiS4", "space_group": "I-4", "property": "Bader charges", "method": {"name": "r²SCAN, with Bader's analysis of the density", "program": "our DFT code", "known_error": "In our tests on over 100 crystals, our DFT code's and VASP's mean charges of an element differed by 0.01 e in the median, and by about 0.3 e at most, in perchlorates, where our DFT code's match a calculation with all the electrons."}, "notes": ["A Bader charge is not an oxidation state: in a salt it's usually smaller, and in an alloy it also counts how the atoms share the space.", "Our own script averages the atoms' charges, and gives any maximum of the density on a bond between two like atoms of a non-metal or metalloid to those atoms.", "The remaining notes are on the crystal's structure and ground state.", "r²SCAN puts Cu's and Ag's filled d levels too high, so such a compound's gap is typically 0.6 to 1.1 eV too narrow, and can close."], "values": {"mean_charges_e": {"Ag": 0.46, "Be": 1.68, "Si": 2.68, "S": -1.32}, "mean_basin_volumes_Å3": {"Ag": 20.6, "Be": 2.0, "Si": 5.8, "S": 25.9}}, "structure": {"cell": {"a": 5.63, "c": 9.645}, "sites": [["Ag", "2a", 0, 0, 0], ["Ag", "2c", 0, 0.5, 0.25], ["Be", "2b", 0, 0, 0.5], ["Si", "2d", 0, 0.5, 0.75], ["S", "8g", 0.1858, 0.25, 0.6232]], "relaxed_in": "r²SCAN", "starting_structure": "a calculated one from the Alexandria database"}, "ground_state": {"method": "r²SCAN", "program": "our DFT code", "energy_above_hull_meV_per_atom": 0, "magnetic_order": "none"}, "run_times": {"this_property": ["Our DFT code, r²SCAN single point with Bader charges (8 atoms, 245 k-points): 24 s on 4 vCPUs (AMD EPYC)."]}}